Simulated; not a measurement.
{"material": "amorphous Al₂Hf₂O₇ on GaSb", "family": "amorphous insulators on silicon, germanium and other cubic channels", "design": {"channel": "GaSb", "host": "Hf", "guest": "Al", "share": 0.5, "nitrogen": 0}, "what": "one periodic stack of amorphous Al₂Hf₂O₇ and GaSb(001), with two interfaces", "formula": "Al30Ga48Hf30O117Sb40", "method": "A stack is periodic, with two abrupt interfaces on GaSb(001), and has no native oxide, interlayer, hydrogen or fixed charge. Both of the channel's faces end in Ga. The insulator has just enough extra anions to take the electrons of the faces' cut bonds. The insulator was melted and quenched between the faces by the learned potential PET-MAD, with every mass set to 25 u, under restraints that keep the channel whole, its back bonds free of anions, the anions apart and the film unpolarised. Then r²SCAN relaxed it for up to about eight steps at one k-point, with the channel's inner planes held, and lined up the two sides by the potentials at their atoms. The insulator's edges are medians over 6 cells of the glass alone, which PET-MAD quenched and r²SCAN relaxed. They are from PBE0 with 1/ε∞ of exact exchange, in one snapshot of PET-MAD's zero-point and 300 K vibrations. The channel's edges are HSE06's at r²SCAN's lattice, with the valence edge raised as spin–orbit coupling raises r²SCAN's. The code is our DFT code, but for the channel's lattice and spin–orbit shift and the glass's ε∞, which are VASP's.", "check_against_measurements": {"summary": "This method failed its check, against internal photoemission from one group on 12 channels and photoemission from seven groups on silicon. Between channels, a change in the insulator's conduction edge over the channel's valence edge was 0.68 eV off (root mean square), where 0.5 was allowed and predicting no change gives 0.70. A change of insulator was 0.69 eV off for electrons, against 0.64, and 0.87 for holes, against 0.92. Without silica, both were about twice as far off as predicting no change. Against internal photoemission, the conduction edges of insulators other than silica lay 0.5 eV too low on silicon, on average, and 0.5 eV too high on germanium. Barriers for holes were 0.7 eV too high on average, and Al₂O₃'s and HfO₂'s on silicon 0.9 to 2.3 eV too high. Nine of the alloy channels weren't compared, SiGe among them. The channel's gap, which the barrier for electrons subtracts, is unchecked, as are the density, the permittivity and the bonds.", "properties": {}}, "caveats": ["The potential feels no long-range field, and it sets where the ions near the interface end up, and so the interface's dipole. Melting eight pairs again in r²SCAN moved their mean barriers by up to 0.7 eV, and the standard errors leave that out.", "A stack has a gap if r²SCAN gives it over 0.3 eV at its one k-point. The others are averaged in, and the mean is unsound if they are the majority.", "By our own rule, a cell is partly crystallised if its cations' strongest Bragg peak is over half a perfect crystal's. Glassy ones have 0.15 to 0.4 of it, and some lie between.", "The hybrid's gaps of these glasses can miss those of real films by about 2 eV either way. Silica's is 9.9 eV against a measured 8.9 (Afanas'ev and Stesmans, 2000)."], "against_photoemission": "This very pair wasn't compared. In the check's Al₂O₃ on GaSb, the insulator's conduction edge over the channel's valence edge is within 0.1 eV of one group's measured value, and the barrier for holes is 1.14 eV above what follows from that group's gap of the insulator. This design may miss by another amount.", "this_stack": {"electron_barrier_ev": 2.451, "hole_barrier_ev": 3.675, "r2scan_gap_at_one_k_point_ev": 1.086}, "mean_of_all_stacks": {"electron_barrier_ev": 2.599, "hole_barrier_ev": 3.527, "percent_with_a_gap": 90.0}, "partly_crystallised": false, "strongest_bragg_peak_of_the_cations": 0.175, "mean_atom_of_the_channel_faces": {"bonds_to_insulator_anions": 2.125, "bonds_to_insulator_cations": 0.188, "bonds_along_the_face": 0.0, "share_with_under_four_bonds": 0.0}, "largest_force_left_ev_angstrom": 0.132, "quench_ps": 13.8, "structure_from_learned_potential": {"lattice_angstrom": [[12.272, 0.0, 0.0], [0.0, 12.272, 0.0], [0.0, 0.0, 32.103]], "sites_fractional": [["Ga", 0.0278, 0.0305, 0.4818], ["Ga", 0.2476, 0.1892, 0.479], ["Ga", 0.0506, 0.5338, 0.4776], ["Ga", 0.2494, 0.7409, 0.4736], ["Ga", 0.5368, 0.0128, 0.4802], ["Ga", 0.7071, 0.2474, 0.4694], ["Ga", 0.5204, 0.5773, 0.4882], ["Ga", 0.7591, 0.7105, 0.475], ["Sb", 0.1366, 0.3592, 0.4378], ["Sb", 0.3893, 0.1074, 0.428], ["Sb", 0.1166, 0.874, 0.4304], ["Sb", 0.384, 0.6273, 0.4279], ["Sb", 0.6017, 0.3904, 0.4267], ["Sb", 0.8766, 0.1333, 0.4356], ["Sb", 0.6386, 0.8639, 0.4339], ["Sb", 0.8942, 0.6119, 0.4258], ["Ga", 0.0022, 0.2546, 0.3849], ["Ga", 0.2477, 0.9938, 0.3828], ["Ga", 0.0012, 0.7519, 0.3804], ["Ga", 0.2493, 0.4915, 0.3849], ["Ga", 0.4994, 0.2492, 0.3811], ["Ga", 0.7553, 0.9996, 0.3853], ["Ga", 0.506, 0.7565, 0.3821], ["Ga", 0.7481, 0.4921, 0.3821], ["Sb", 0.125, 0.125, 0.3345], ["Sb", 0.375, 0.375, 0.3345], ["Sb", 0.125, 0.625, 0.3345], ["Sb", 0.375, 0.875, 0.3345], ["Sb", 0.625, 0.125, 0.3345], ["Sb", 0.875, 0.375, 0.3345], ["Sb", 0.625, 0.625, 0.3345], ["Sb", 0.875, 0.875, 0.3345], ["Ga", 0.0, 0.0, 0.2867], ["Ga", 0.25, 0.25, 0.2867], ["Ga", 0.0, 0.5, 0.2867], ["Ga", 0.25, 0.75, 0.2867], ["Ga", 0.5, 0.0, 0.2867], ["Ga", 0.75, 0.25, 0.2867], ["Ga", 0.5, 0.5, 0.2867], ["Ga", 0.75, 0.75, 0.2867], ["Sb", 0.125, 0.375, 0.2389], ["Sb", 0.375, 0.125, 0.2389], ["Sb", 0.125, 0.875, 0.2389], ["Sb", 0.375, 0.625, 0.2389], ["Sb", 0.625, 0.375, 0.2389], ["Sb", 0.875, 0.125, 0.2389], ["Sb", 0.625, 0.875, 0.2389], ["Sb", 0.875, 0.625, 0.2389], ["Ga", 0.0, 0.25, 0.1911], ["Ga", 0.25, 0.0, 0.1911], ["Ga", 0.0, 0.75, 0.1911], ["Ga", 0.25, 0.5, 0.1911], ["Ga", 0.5, 0.25, 0.1911], ["Ga", 0.75, 0.0, 0.1911], ["Ga", 0.5, 0.75, 0.1911], ["Ga", 0.75, 0.5, 0.1911], ["Sb", 0.125, 0.125, 0.1433], ["Sb", 0.375, 0.375, 0.1433], ["Sb", 0.125, 0.625, 0.1433], ["Sb", 0.375, 0.875, 0.1433], ["Sb", 0.625, 0.125, 0.1433], ["Sb", 0.875, 0.375, 0.1433], ["Sb", 0.625, 0.625, 0.1433], ["Sb", 0.875, 0.875, 0.1433], ["Ga", 0.9983, 0.0043, 0.0986], ["Ga", 0.2432, 0.2668, 0.0927], ["Ga", 0.9938, 0.5007, 0.0915], ["Ga", 0.2468, 0.756, 0.0963], ["Ga", 0.4926, 0.0037, 0.0959], ["Ga", 0.7532, 0.255, 0.0931], ["Ga", 0.499, 0.4978, 0.0936], ["Ga", 0.7441, 0.7524, 0.0942], ["Sb", 0.1182, 0.3878, 0.037], ["Sb", 0.3843, 0.1456, 0.0496], ["Sb", 0.119, 0.8851, 0.0515], ["Sb", 0.3645, 0.6271, 0.0486], ["Sb", 0.6338, 0.3838, 0.042], ["Sb", 0.8918, 0.1335, 0.0487], ["Sb", 0.6036, 0.8667, 0.0484], ["Sb", 0.8722, 0.6372, 0.0433], ["Ga", 0.0346, 0.2201, 0.9878], ["Ga", 0.2309, 0.0351, 0.0121], ["Ga", 0.9906, 0.7799, 0.9988], ["Ga", 0.1982, 0.5738, 0.9983], ["Ga", 0.556, 0.211, 0.0018], ["Ga", 0.7566, 0.9878, 0.0187], ["Ga", 0.5002, 0.7216, 0.9965], ["Ga", 0.7306, 0.5391, 0.9921], ["O", 0.0708, 0.2107, 0.7829], ["O", 0.7221, 0.6795, 0.6559], ["Al", 0.3504, 0.1278, 0.7362], ["Al", 0.0417, 0.2883, 0.58], ["O", 0.354, 0.2055, 0.6886], ["Hf", 0.2205, 0.8727, 0.6492], ["Hf", 0.7202, 0.1001, 0.6457], ["O", 0.8849, 0.9258, 0.6042], ["Hf", 0.826, 0.9677, 0.7401], ["Al", 0.5851, 0.634, 0.6418], ["O", 0.3352, 0.5374, 0.58], ["Hf", 0.3263, 0.6557, 0.9079], ["O", 0.7856, 0.2415, 0.8959], ["O", 0.4443, 0.845, 0.8749], ["O", 0.7427, 0.5001, 0.8104], ["O", 0.6515, 0.7823, 0.9136], ["O", 0.1303, 0.8262, 0.7582], ["O", 0.6227, 0.4148, 0.7395], ["O", 0.3004, 0.8345, 0.5149], ["O", 0.6839, 0.1223, 0.997], ["O", 0.5324, 0.3499, 0.666], ["O", 0.5782, 0.5124, 0.6116], ["O", 0.1605, 0.3607, 0.5691], ["Al", 0.9283, 0.269, 0.8893], ["Al", 0.9245, 0.6002, 0.7639], ["O", 0.685, 0.9645, 0.9398], ["O", 0.1674, 0.0682, 0.5011], ["O", 0.5603, 0.2156, 0.9428], ["Hf", 0.6706, 0.2473, 0.7496], ["Al", 0.4942, 0.2145, 0.6806], ["O", 0.0926, 0.7758, 0.5486], ["O", 0.2599, 0.8731, 0.8247], ["Al", 0.1953, 0.1417, 0.8007], ["O", 0.9356, 0.1776, 0.8472], ["Hf", 0.9904, 0.0703, 0.5951], ["O", 0.3202, 0.3257, 0.6219], ["O", 0.7075, 0.3269, 0.5215], ["O", 0.4677, 0.6743, 0.5296], ["O", 0.5587, 0.6153, 0.7693], ["O", 0.5029, 0.6998, 0.6053], ["O", 0.8932, 0.7028, 0.8022], ["Hf", 0.7151, 0.1265, 0.9341], ["O", 0.8884, 0.1497, 0.6379], ["O", 0.4846, 0.172, 0.5747], ["Hf", 0.2232, 0.7231, 0.796], ["O", 0.8377, 0.0527, 0.7989], ["Hf", 0.5757, 0.9409, 0.766], ["Al", 0.6787, 0.5313, 0.7649], ["O", 0.7815, 0.5112, 0.5666], ["Hf", 0.0926, 0.5708, 0.6735], ["Hf", 0.7634, 0.1616, 0.8372], ["O", 0.6416, 0.6602, 0.8462], ["Al", 0.4737, 0.1569, 0.8164], ["O", 0.5212, 0.2213, 0.7339], ["O", 0.1062, 0.6801, 0.9754], ["O", 0.8689, 0.0596, 0.9306], ["O", 0.0655, 0.8124, 0.8637], ["O", 0.0324, 0.2388, 0.9262], ["Hf", 0.637, 0.6292, 0.9105], ["O", 0.0211, 0.4689, 0.9322], ["O", 0.2061, 0.4603, 0.6557], ["Al", 0.0973, 0.7398, 0.9196], ["Al", 0.9056, 0.5136, 0.9059], ["O", 0.1744, 0.6199, 0.4982], ["O", 0.3213, 0.2002, 0.9324], ["O", 0.4644, 0.0131, 0.8128], ["O", 0.7551, 0.9562, 0.6728], ["O", 0.4486, 0.018, 0.7305], ["O", 0.9495, 0.3753, 0.6071], ["O", 0.305, 0.0469, 0.5698], ["O", 0.2137, 0.9999, 0.8968], ["Al", 0.2359, 0.4555, 0.6017], ["O", 0.1746, 0.292, 0.71], ["O", 0.1422, 0.1157, 0.9756], ["O", 0.5563, 0.0982, 0.6586], ["O", 0.367, 0.4271, 0.715], ["O", 0.9985, 0.5609, 0.533], ["O", 0.4182, 0.7552, 0.949], ["O", 0.4403, 0.2299, 0.8616], ["O", 0.2248, 0.3964, 0.7887], ["Al", 0.8511, 0.4125, 0.8146], ["Hf", 0.3128, 0.3434, 0.8383], ["Hf", 0.4554, 0.7161, 0.7283], ["O", 0.0976, 0.6395, 0.8076], ["O", 0.7437, 0.8503, 0.7659], ["O", 0.0014, 0.6545, 0.7229], ["O", 0.9539, 0.4639, 0.7807], ["O", 0.9902, 0.821, 0.9415], ["Hf", 0.8661, 0.3103, 0.6591], ["Al", 0.981, 0.1009, 0.8019], ["O", 0.2286, 0.4083, 0.8818], ["O", 0.1018, 0.028, 0.8206], ["Hf", 0.829, 0.8204, 0.6485], ["O", 0.3674, 0.7988, 0.6841], ["O", 0.6041, 0.6204, 0.9745], ["Hf", 0.9367, 0.8238, 0.5566], ["O", 0.9248, 0.6381, 0.882], ["O", 0.1198, 0.1772, 0.6046], ["O", 0.2117, 0.2026, 0.851], ["O", 0.9132, 0.8376, 0.6991], ["Al", 0.2734, 0.4883, 0.7503], ["O", 0.441, 0.8078, 0.7819], ["O", 0.6234, 0.8865, 0.826], ["O", 0.6131, 0.1872, 0.8059], ["O", 0.6618, 0.0768, 0.8749], ["Hf", 0.4289, 0.8077, 0.5631], ["O", 0.903, 0.4029, 0.867], ["Hf", 0.6373, 0.1994, 0.558], ["Al", 0.4493, 0.0346, 0.5747], ["Al", 0.686, 0.4718, 0.5297], ["O", 0.2251, 0.0631, 0.7531], ["O", 0.6254, 0.1335, 0.4974], ["Al", 0.4497, 0.1719, 0.9123], ["O", 0.6925, 0.278, 0.6108], ["O", 0.7713, 0.5334, 0.9323], ["O", 0.1099, 0.5713, 0.6], ["O", 0.7023, 0.074, 0.5853], ["O", 0.2342, 0.7953, 0.9152], ["O", 0.7449, 0.223, 0.6922], ["Al", 0.1205, 0.9701, 0.7433], ["Hf", 0.274, 0.217, 0.5803], ["O", 0.5398, 0.4788, 0.5339], ["O", 0.9557, 0.3457, 0.7047], ["O", 0.4321, 0.452, 0.8204], ["O", 0.1168, 0.9516, 0.6056], ["Hf", 0.9232, 0.54, 0.5896], ["O", 0.8325, 0.7861, 0.515], ["O", 0.8438, 0.8812, 0.9927], ["Hf", 0.3478, 0.909, 0.9275], ["O", 0.3167, 0.9962, 0.66], ["Al", 0.0527, 0.7875, 0.7111], ["O", 0.3084, 0.2522, 0.5235], ["O", 0.3344, 0.6632, 0.842], ["O", 0.8977, 0.7142, 0.6016], ["Hf", 0.1925, 0.9303, 0.5494], ["Al", 0.4016, 0.8873, 0.8255], ["O", 0.348, 0.1932, 0.788], ["Hf", 0.1829, 0.1583, 0.9118], ["Al", 0.5071, 0.447, 0.7069], ["Al", 0.1227, 0.6345, 0.5504], ["O", 0.1096, 0.9219, 0.6918], ["O", 0.2849, 0.8252, 0.592], ["O", 0.9854, 0.0185, 0.7512], ["O", 0.9305, 0.5569, 0.6552], ["O", 0.0093, 0.9715, 0.5369], ["O", 0.7941, 0.2875, 0.7941], ["O", 0.752, 0.4423, 0.6611], ["O", 0.6829, 0.0543, 0.7434], ["O", 0.1534, 0.6249, 0.8917], ["O", 0.816, 0.8632, 0.8688], ["Hf", 0.4823, 0.5995, 0.8278], ["O", 0.9629, 0.1882, 0.5546], ["O", 0.143, 0.5044, 0.7283], ["Al", 0.1507, 0.4933, 0.9134], ["O", 0.4655, 0.0261, 0.9107], ["O", 0.485, 0.9261, 0.6086], ["O", 0.4898, 0.9523, 0.531], ["O", 0.3198, 0.6279, 0.7566], ["Al", 0.2796, 0.3366, 0.6777], ["O", 0.2663, 0.5372, 0.9474], ["Al", 0.1501, 0.9253, 0.8549], ["Al", 0.4719, 0.5654, 0.5731], ["Al", 0.0, 0.6946, 0.8421], ["Hf", 0.8454, 0.9041, 0.9299], ["Hf", 0.751, 0.7756, 0.8254], ["Hf", 0.593, 0.9249, 0.8878], ["Hf", 0.4614, 0.9424, 0.6729], ["Al", 0.6369, 0.3955, 0.6328], ["O", 0.6775, 0.5868, 0.492], ["O", 0.7921, 0.582, 0.7341], ["O", 0.4831, 0.5865, 0.8932], ["O", 0.5209, 0.5898, 0.689], ["O", 0.1376, 0.7264, 0.6697], ["O", 0.5603, 0.8408, 0.7136], ["Al", 0.8019, 0.5686, 0.68], ["O", 0.327, 0.9527, 0.983], ["Hf", 0.0752, 0.3529, 0.7496]]}, "structure_after_r2scan": {"lattice_angstrom": [[12.272, 0.0, 0.0], [0.0, 12.272, 0.0], [0.0, 0.0, 32.103]], "sites_fractional": [["Ga", 0.0219, 0.0292, 0.4831], ["Ga", 0.2414, 0.1893, 0.4804], ["Ga", 0.0444, 0.5315, 0.4791], ["Ga", 0.24, 0.7408, 0.4754], ["Ga", 0.532, 0.0089, 0.4817], ["Ga", 0.7015, 0.2445, 0.4709], ["Ga", 0.5115, 0.577, 0.49], ["Ga", 0.7523, 0.7084, 0.4757], ["Sb", 0.133, 0.359, 0.4387], ["Sb", 0.3853, 0.1061, 0.43], ["Sb", 0.1115, 0.8738, 0.4316], ["Sb", 0.3787, 0.6309, 0.4297], ["Sb", 0.5976, 0.387, 0.4271], ["Sb", 0.8729, 0.1346, 0.437], ["Sb", 0.6361, 0.8631, 0.4347], ["Sb", 0.8899, 0.6102, 0.427], ["Ga", 0.0002, 0.2542, 0.385], ["Ga", 0.2465, 0.9922, 0.3833], ["Ga", 0.9983, 0.7497, 0.3808], ["Ga", 0.249, 0.4915, 0.3857], ["Ga", 0.4957, 0.2455, 0.3811], ["Ga", 0.7547, 0.9994, 0.3858], ["Ga", 0.5042, 0.7559, 0.3824], ["Ga", 0.7458, 0.4897, 0.3823], ["Sb", 0.125, 0.125, 0.3345], ["Sb", 0.375, 0.375, 0.3345], ["Sb", 0.125, 0.625, 0.3345], ["Sb", 0.375, 0.875, 0.3345], ["Sb", 0.625, 0.125, 0.3345], ["Sb", 0.875, 0.375, 0.3345], ["Sb", 0.625, 0.625, 0.3345], ["Sb", 0.875, 0.875, 0.3345], ["Ga", 0.0, 0.0, 0.2867], ["Ga", 0.25, 0.25, 0.2867], ["Ga", 0.0, 0.5, 0.2867], ["Ga", 0.25, 0.75, 0.2867], ["Ga", 0.5, 0.0, 0.2867], ["Ga", 0.75, 0.25, 0.2867], ["Ga", 0.5, 0.5, 0.2867], ["Ga", 0.75, 0.75, 0.2867], ["Sb", 0.125, 0.375, 0.2389], ["Sb", 0.375, 0.125, 0.2389], ["Sb", 0.125, 0.875, 0.2389], ["Sb", 0.375, 0.625, 0.2389], ["Sb", 0.625, 0.375, 0.2389], ["Sb", 0.875, 0.125, 0.2389], ["Sb", 0.625, 0.875, 0.2389], ["Sb", 0.875, 0.625, 0.2389], ["Ga", 0.0, 0.25, 0.1911], ["Ga", 0.25, 0.0, 0.1911], ["Ga", 0.0, 0.75, 0.1911], ["Ga", 0.25, 0.5, 0.1911], ["Ga", 0.5, 0.25, 0.1911], ["Ga", 0.75, 0.0, 0.1911], ["Ga", 0.5, 0.75, 0.1911], ["Ga", 0.75, 0.5, 0.1911], ["Sb", 0.125, 0.125, 0.1433], ["Sb", 0.375, 0.375, 0.1433], ["Sb", 0.125, 0.625, 0.1433], ["Sb", 0.375, 0.875, 0.1433], ["Sb", 0.625, 0.125, 0.1433], ["Sb", 0.875, 0.375, 0.1433], ["Sb", 0.625, 0.625, 0.1433], ["Sb", 0.875, 0.875, 0.1433], ["Ga", 0.9987, 0.0033, 0.0982], ["Ga", 0.2436, 0.267, 0.0929], ["Ga", 0.9921, 0.5007, 0.0914], ["Ga", 0.2462, 0.7567, 0.0958], ["Ga", 0.4911, 0.0053, 0.0964], ["Ga", 0.7521, 0.2572, 0.0924], ["Ga", 0.4972, 0.4981, 0.093], ["Ga", 0.744, 0.7517, 0.0945], ["Sb", 0.1145, 0.3835, 0.0375], ["Sb", 0.3832, 0.1452, 0.0492], ["Sb", 0.117, 0.8839, 0.05], ["Sb", 0.3614, 0.6258, 0.0475], ["Sb", 0.6321, 0.3865, 0.0397], ["Sb", 0.888, 0.1295, 0.0479], ["Sb", 0.6025, 0.8666, 0.0493], ["Sb", 0.8733, 0.6406, 0.0426], ["Ga", 0.0269, 0.2169, 0.989], ["Ga", 0.2282, 0.0371, 0.0123], ["Ga", 0.9945, 0.7768, 0.9952], ["Ga", 0.1933, 0.566, 0.9984], ["Ga", 0.5544, 0.2097, 0.002], ["Ga", 0.7573, 0.9807, 0.0175], ["Ga", 0.4972, 0.7275, 0.997], ["Ga", 0.7282, 0.5488, 0.9912], ["O", 0.0581, 0.2048, 0.7836], ["O", 0.712, 0.6756, 0.6584], ["Al", 0.3386, 0.1237, 0.7367], ["Al", 0.0297, 0.2865, 0.5805], ["O", 0.3431, 0.204, 0.6901], ["Hf", 0.2072, 0.8698, 0.6515], ["Hf", 0.7083, 0.0967, 0.647], ["O", 0.8752, 0.9221, 0.6058], ["Hf", 0.8134, 0.9616, 0.7404], ["Al", 0.574, 0.6327, 0.644], ["O", 0.3249, 0.5355, 0.5828], ["Hf", 0.3238, 0.651, 0.91], ["O", 0.7769, 0.2356, 0.8977], ["O", 0.4361, 0.8411, 0.8759], ["O", 0.7198, 0.4837, 0.8148], ["O", 0.6894, 0.785, 0.9001], ["O", 0.1127, 0.8189, 0.7627], ["O", 0.6098, 0.4092, 0.7414], ["O", 0.2902, 0.8331, 0.5176], ["O", 0.6828, 0.1205, 0.9973], ["O", 0.52, 0.3494, 0.6684], ["O", 0.5656, 0.5113, 0.6139], ["O", 0.1494, 0.3588, 0.5713], ["Al", 0.9182, 0.2651, 0.8898], ["Al", 0.931, 0.5953, 0.7704], ["O", 0.6662, 0.9543, 0.9402], ["O", 0.1594, 0.0692, 0.5038], ["O", 0.5525, 0.2083, 0.9435], ["Hf", 0.6582, 0.2438, 0.7502], ["Al", 0.483, 0.2131, 0.6818], ["O", 0.0823, 0.773, 0.5514], ["O", 0.2523, 0.8722, 0.8246], ["Al", 0.182, 0.1358, 0.8001], ["O", 0.9249, 0.1745, 0.8477], ["Hf", 0.9769, 0.0688, 0.5956], ["O", 0.3082, 0.3236, 0.6241], ["O", 0.6981, 0.3258, 0.5227], ["O", 0.4578, 0.6725, 0.5321], ["O", 0.5406, 0.6012, 0.77], ["O", 0.4925, 0.7004, 0.6079], ["O", 0.8557, 0.6816, 0.8058], ["Hf", 0.7077, 0.1171, 0.9346], ["O", 0.8755, 0.147, 0.639], ["O", 0.4777, 0.1704, 0.5764], ["Hf", 0.188, 0.7165, 0.8065], ["O", 0.8245, 0.0453, 0.8013], ["Hf", 0.5651, 0.9379, 0.7668], ["Al", 0.6683, 0.5247, 0.7677], ["O", 0.7698, 0.5082, 0.5686], ["Hf", 0.0793, 0.5676, 0.675], ["Hf", 0.751, 0.1563, 0.8382], ["O", 0.6256, 0.6594, 0.844], ["Al", 0.4621, 0.1512, 0.8167], ["O", 0.5092, 0.216, 0.7353], ["O", 0.0974, 0.6662, 0.9735], ["O", 0.8522, 0.0386, 0.9231], ["O", 0.0803, 0.797, 0.8575], ["O", 0.0182, 0.2327, 0.9281], ["Hf", 0.6385, 0.6313, 0.9078], ["O", 0.0218, 0.4615, 0.9341], ["O", 0.1944, 0.4577, 0.6582], ["Al", 0.0838, 0.714, 0.9155], ["Al", 0.9105, 0.512, 0.9069], ["O", 0.166, 0.6185, 0.5003], ["O", 0.3135, 0.1961, 0.9353], ["O", 0.4528, 0.0072, 0.8148], ["O", 0.7443, 0.9519, 0.6741], ["O", 0.4375, 0.0142, 0.7324], ["O", 0.9386, 0.3726, 0.6083], ["O", 0.2951, 0.0465, 0.5723], ["O", 0.1987, 0.9983, 0.8985], ["Al", 0.2238, 0.4546, 0.6039], ["O", 0.1645, 0.2887, 0.712], ["O", 0.1361, 0.1162, 0.9766], ["O", 0.5445, 0.0952, 0.6606], ["O", 0.3539, 0.4279, 0.7183], ["O", 0.9894, 0.5574, 0.5346], ["O", 0.4168, 0.7591, 0.9495], ["O", 0.4288, 0.2241, 0.8621], ["O", 0.2109, 0.3953, 0.7916], ["Al", 0.8356, 0.4059, 0.8164], ["Hf", 0.3002, 0.3329, 0.8391], ["Hf", 0.4388, 0.7118, 0.7305], ["O", 0.0495, 0.6387, 0.8071], ["O", 0.7294, 0.8466, 0.7672], ["O", 0.9873, 0.6506, 0.7245], ["O", 0.9401, 0.453, 0.783], ["O", 0.9878, 0.815, 0.938], ["Hf", 0.8529, 0.3082, 0.6595], ["Al", 0.9664, 0.0958, 0.8026], ["O", 0.2151, 0.3715, 0.8884], ["O", 0.0884, 0.0196, 0.819], ["Hf", 0.8181, 0.8159, 0.6496], ["O", 0.3514, 0.7956, 0.687], ["O", 0.6105, 0.6404, 0.9714], ["Hf", 0.9264, 0.8218, 0.5578], ["O", 0.953, 0.6412, 0.8902], ["O", 0.1067, 0.1744, 0.6049], ["O", 0.202, 0.1879, 0.8505], ["O", 0.9021, 0.833, 0.7003], ["Al", 0.2577, 0.4892, 0.753], ["O", 0.4483, 0.8016, 0.7851], ["O", 0.6244, 0.9019, 0.8291], ["O", 0.6016, 0.1801, 0.8065], ["O", 0.6415, 0.0805, 0.8769], ["Hf", 0.4187, 0.8066, 0.5648], ["O", 0.8944, 0.4015, 0.8688], ["Hf", 0.6293, 0.1974, 0.559], ["Al", 0.4396, 0.034, 0.5759], ["Al", 0.6761, 0.4707, 0.5307], ["O", 0.2144, 0.0573, 0.7538], ["O", 0.6201, 0.1301, 0.499], ["Al", 0.4396, 0.1694, 0.9133], ["O", 0.6799, 0.2764, 0.6127], ["O", 0.7716, 0.54, 0.9298], ["O", 0.0999, 0.5683, 0.6019], ["O", 0.694, 0.072, 0.5867], ["O", 0.2229, 0.7828, 0.9178], ["O", 0.7325, 0.2202, 0.6931], ["Al", 0.1072, 0.9635, 0.7474], ["Hf", 0.2618, 0.2165, 0.5817], ["O", 0.5303, 0.4782, 0.5358], ["O", 0.9435, 0.3388, 0.7055], ["O", 0.4138, 0.4482, 0.8264], ["O", 0.1051, 0.9501, 0.608], ["Hf", 0.9116, 0.5381, 0.5908], ["O", 0.8208, 0.7826, 0.5174], ["O", 0.8381, 0.8738, 0.9887], ["Hf", 0.3302, 0.905, 0.9279], ["O", 0.3039, 0.9929, 0.6632], ["Al", 0.0414, 0.7821, 0.7132], ["O", 0.2998, 0.2515, 0.5255], ["O", 0.3261, 0.6663, 0.8444], ["O", 0.8887, 0.7109, 0.6031], ["Hf", 0.1827, 0.9297, 0.5517], ["Al", 0.3925, 0.8788, 0.826], ["O", 0.3369, 0.1905, 0.7886], ["Hf", 0.1749, 0.1637, 0.9126], ["Al", 0.4946, 0.4468, 0.7097], ["Al", 0.1123, 0.6322, 0.5521], ["O", 0.0998, 0.9152, 0.696], ["O", 0.2753, 0.8255, 0.5946], ["O", 0.9708, 0.0141, 0.7521], ["O", 0.9185, 0.5512, 0.657], ["O", 0.0, 0.9695, 0.5381], ["O", 0.7822, 0.2797, 0.7956], ["O", 0.7394, 0.4392, 0.6632], ["O", 0.673, 0.0501, 0.7436], ["O", 0.164, 0.6053, 0.8894], ["O", 0.864, 0.8332, 0.8607], ["Hf", 0.4682, 0.5959, 0.8285], ["O", 0.9492, 0.1873, 0.5555], ["O", 0.127, 0.5007, 0.7308], ["Al", 0.153, 0.4783, 0.9149], ["O", 0.4469, 0.0243, 0.9115], ["O", 0.4741, 0.9261, 0.6105], ["O", 0.4811, 0.9506, 0.5327], ["O", 0.2989, 0.6298, 0.7629], ["Al", 0.2685, 0.3351, 0.6797], ["O", 0.2667, 0.5274, 0.9488], ["Al", 0.1443, 0.9264, 0.8549], ["Al", 0.4616, 0.5645, 0.575], ["Al", 0.959, 0.7195, 0.844], ["Hf", 0.8333, 0.8827, 0.9259], ["Hf", 0.7344, 0.7791, 0.8281], ["Hf", 0.5747, 0.932, 0.8887], ["Hf", 0.4485, 0.9381, 0.6744], ["Al", 0.6244, 0.3939, 0.6346], ["O", 0.6683, 0.5869, 0.494], ["O", 0.7808, 0.5714, 0.7372], ["O", 0.4818, 0.5878, 0.8948], ["O", 0.5073, 0.5887, 0.6908], ["O", 0.1259, 0.7221, 0.6716], ["O", 0.546, 0.8354, 0.7145], ["Al", 0.7915, 0.5641, 0.6835], ["O", 0.3182, 0.9474, 0.9835], ["Hf", 0.061, 0.3472, 0.7504]]}, "definitions": "The barrier for holes is the channel's valence edge less the insulator's, and that for electrons is the insulator's conduction edge less the channel's. By our own rule, the glass's valence edge passes over one filled level for every 20 anions, which in oxides usually puts it 0.2 to 0.7 eV under the highest, and with nitrogen can put it further. Its conduction edge passes over up to as many empty levels that are spread over fewer than ten atoms.", "run_times": ["r²SCAN and HSE06 on the channel's crystal in our DFT code (8 atoms): 64 s on 16 vCPUs (AMD EPYC).", "melt, quench and vibrations of the glass with PET-MAD, 6 runs (110 atoms): 1,183 to 3,055 s each on 4 vCPUs (AMD EPYC, Intel Xeon).", "r²SCAN relaxation of the glass in our DFT code, 6 runs (110 atoms): 103 to 421 s each on 16 vCPUs (AMD EPYC, Intel Xeon).", "levels of the glass in our DFT code, once with HSE06 and twice with dielectric-dependent PBE0, 6 runs (110 atoms): 289 to 497 s each on 16 vCPUs (AMD EPYC).", "melt and quench of the insulator on the channel with PET-MAD, 10 runs (265 atoms): 516 to 1,347 s each on 16 vCPUs (AMD EPYC, Intel Xeon).", "r²SCAN relaxation of the stack in our DFT code, 10 runs (265 atoms): 370 to 1,816 s each on 16 vCPUs (AMD EPYC, Intel Xeon)."]}